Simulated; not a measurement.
{"compound": "Zn2(C6H14O2PSe2)4", "formula": "C24H56O8P4Se8Zn2", "g_per_mol": 1359.1, "ligands_with_charges_guessed_from_their_bond_lengths": {"C6H14O2PSe2": "CC(C)OP(=[Se])([Se-])OC(C)C, bound 2 by 2 Se, 2 by 2 Se to 2 metal atoms"}, "crystal": "The start is a measured structure (at 298 K, Bidyut Kumar Santra et al., 2003, doi:10.1021/ic034845y; COD 4312791). As it's used here, it's in C2/c and is made of molecules, with 2 C24H56O8P4Se8Zn2 in a primitive cell.", "method": "Plane-wave PAW DFT in VASP 6.6.1, at 520 eV, without spin–orbit coupling. rev-vdW-DF2 relaxed the crystal, with its cell and in its starting symmetry unless a mode at Γ proved clearly unstable, and the free molecule. r²SCAN-D4, r²SCAN+rVV10 and, in all but the dearest crystals, PBE0-D4 are single points on those structures. The compound is taken to stay this crystal and to evaporate whole: melting, other crystal forms, the loss of a ligand and decomposition weren't calculated, so a value doesn't show that it can be sublimed. Each molecule is in a cube that keeps it over 9 Å from its images, with a dipole correction. The crystal's k-mesh is 2×2×1 for its energies, in a primitive cell of 10.2×10.2×25.6 Å, and repeats over at least 10.5 Å for its relaxation. PBE0's exact exchange is cut off at 7 Å in both phases. No other size of molecule was tried in the vapour. Its vibrations weren't calculated, so it has no vapour pressure, and the crystal's stability is untested.", "known_errors": ["In a check against measurements, rev-vdW-DF2 met our marks for enthalpies and temperatures, but missed our mark for changes between like compounds. They're mostly halides, carbonyls, cyclopentadienyls and β-diketonates, with no amide or alkoxide. Some vibrations, single points and gases' shapes were redone after its first scores.", "On 69 measured crystals the enthalpy's mean error was 13% in rev-vdW-DF2, 13% in r²SCAN-D4, 19% in r²SCAN+rVV10 and 11% in PBE0-D4, with biases of +8%, +3%, +17% and +3%. Part of that is the measurements', as two of one compound differ by 13% on average, in the 39 that have several. In rev-vdW-DF2 the change between 92 like pairs was off by 14 kJ/mol (81% of its mean size), with the right sign in 40 of the 53 changes of 10 kJ/mol or more.", "On 29, the kelvins at which a measured pressure is reached were off by 8%, 12%, 8% and 12%, in that order of methods, and the pressures by a mean 1.0, 1.6, 1.0 and 1.7 powers of ten. For the 16 metal-organics, hypothetical packings included, log10 of the calculated pressure over the measured one averaged +1.2, +1.9, +0.1 and +2.4, and 9 M(acac)3's entropies of sublimation were 12 to 20% too high, which r²SCAN+rVV10's high enthalpies offset.", "Hypothetical packings were off by 24% in 25 enthalpies and 15% in 6 temperatures, in rev-vdW-DF2. The worst temperature, ZrBr4's, was off by -44%.", "A second DFT program, our DFT code, repeated 44 early crystals' static energies on the same structures. It differed by a mean 1.5% in r²SCAN+rVV10, but was always lower in rev-vdW-DF2: by 4 to 7% for compounds with carbon, and by up to 18% for halides.", "In small crystals, 680 eV (six tested) or finer grids (five) moved the static energies by 0.6% at most. Another 3 Å on the least vacuum and the mesh's least repeat (eleven) moved them by up to 0.3%, or 2% in SbI3. A larger cell for the vibrations moved six crystals' entropies by up to 1.6%, and their lowest optical modes by up to 7%, but in 39 whose first cell had forces of over 0.04 eV/Å it moved the entropy by up to 6%, and in 17 of those a low mode by 10 to 58%. ", "For a random 30 early molecules of over 35 atoms, a longer search of the gas's shapes, from another seed, gained at most 0.6 kJ/mol (0.3% of the static energy). "], "spin": {"net_unpaired_electrons": "0", "about": "No other spin of the crystal's own molecule was calculated. The monomer's spin was chosen separately."}, "sublimation": [{"change": "Zn2(C6H14O2PSe2)4, crystal → Zn2(C6H14O2PSe2)4, gas", "static_energy_kJ_per_mol": {"rev-vdW-DF2": 233.4, "r²SCAN-D4": 202.7, "r²SCAN+rVV10": 232.2, "PBE0-D4": 209.5, "range": "30.7 kJ/mol, 14% of their mean size"}, "enthalpy_at_298_K_kJ_per_mol_guessed_as_2RT_less": {"rev-vdW-DF2": 228.5, "r²SCAN-D4": 197.7, "r²SCAN+rVV10": 227.3, "PBE0-D4": 204.5, "range": "30.8 kJ/mol, 14% of their mean size"}}, {"change": "1/2 Zn2(C6H14O2PSe2)4, crystal → ZnC12H28O4P2Se4 (the monomer), gas", "static_energy_kJ_per_mol": {"rev-vdW-DF2": 154.7, "r²SCAN-D4": 134.6, "r²SCAN+rVV10": 151.3, "PBE0-D4": 146.8, "range": "20.1 kJ/mol, 14% of their mean size"}, "enthalpy_at_298_K_kJ_per_mol_guessed_as_2RT_less": {"rev-vdW-DF2": 149.7, "r²SCAN-D4": 129.6, "r²SCAN+rVV10": 146.3, "PBE0-D4": 141.8, "range": "20.1 kJ/mol, 14% of their mean size"}}], "parts_of_the_first_static_energy_kJ_per_mol": {"parting_the_rigid_molecules_in_rev-vdW-DF2": 246.6, "their_relaxing_in_the_gas_in_rev-vdW-DF2": -13.2, "the_D4_term_of_r²SCAN-D4": 143.8, "the_D4_term_of_PBE0-D4": 232.7}, "in_rev-vdW-DF2": {"mean_bonds_Å": {"measured": {"Zn–Se": 2.459}, "relaxed_crystal": {"Zn–Se": 2.485}, "gas": {"Zn–Se": 2.485}}, "crystal": {"density_g_per_cm3": 1.881, "short_contacts_between_molecules_Å": {"Se···H": 2.74, "H···H": 2.26, "C···H": 2.85}, "space_group": "C2/c", "hall_symbol": "-C 2yc", "cell_Å_and_degrees": [11.121, 17.111, 25.633, 90.0, 100.298, 90.0], "fractional_sites": "Se 0.5699 0.2643 0.3755; Se 0.3301 0.1423 0.4032; Se 0.3197 0.1963 0.2461; Se 0.5704 0.0321 0.3312; Zn 0.4502 0.1538 0.3289; P 0.4714 0.2257 0.4383; P 0.2875 0.0820 0.2078; O 0.4175 0.2969 0.4673; O 0.5586 0.1920 0.4896; O 0.2545 0.0247 0.2528; O 0.1708 0.0888 0.1615; C 0.9012 0.9332 0.4434; C 0.7129 0.8519 0.4494; C 0.6141 0.0729 0.5367; C 0.7583 0.1376 0.4838; C 0.2727 0.9131 0.3101; C 0.1874 0.8987 0.2118; C 0.4593 0.5645 0.1690; C 0.5248 0.6878 0.1257; C 0.8382 0.8545 0.4342; C 0.6270 0.1179 0.4871; C 0.2784 0.9394 0.2542; C 0.5552 0.6274 0.1694; H 0.8456 0.9788 0.4202; H 0.9133 0.9486 0.4858; H 0.4916 0.4316 0.4316; H 0.6511 0.8915 0.4232; H 0.7172 0.8710 0.4907; H 0.6743 0.7925 0.4453; H 0.5177 0.0601 0.5378; H 0.6529 0.1071 0.5721; H 0.6637 0.0170 0.5379; H 0.7642 0.1717 0.4479; H 0.8104 0.0830 0.4825; H 0.8006 0.1712 0.5189; H 0.2976 0.8508 0.3144; H 0.1798 0.9198 0.3189; H 0.3368 0.9469 0.3392; H 0.2152 0.8373 0.2084; H 0.1840 0.9265 0.1728; H 0.5947 0.3992 0.2214; H 0.9402 0.0346 0.1303; H 0.4895 0.5209 0.2002; H 0.8739 0.0908 0.1769; H 0.5996 0.7304 0.1273; H 0.4407 0.7190 0.1304; H 0.5090 0.6600 0.0863; H 0.8324 0.8365 0.3925; H 0.5826 0.0861 0.4513; H 0.3722 0.9325 0.2462; H 0.5740 0.6565 0.2085"}, "gas": {"Zn2(C6H14O2PSe2)4": {"search": "The learned potential OrbMol-v2 relaxed 40 shaken starts, with any groups turned, and no other isomer tried. DFT relaxed the shape that it has in the crystal's start, and the potential's lowest. They ended within 0.3 kJ/mol.", "ligand_atoms_at_bonding_distance": "Zn has 4 Se (×2)", "dipole_D": 2.96, "structure_Å": "Se 0.643 1.475 3.460; Se 3.704 2.216 1.779; Se -1.411 -3.543 -0.133; Se -3.559 -1.824 -2.410; Se 1.646 -1.296 0.686; Se 0.606 2.679 -0.514; Se 0.138 -0.677 -2.708; Se -2.003 0.337 0.858; Zn 1.519 1.100 1.162; Zn -1.560 -1.210 -0.985; P 2.499 2.639 3.557; P -2.929 -3.796 -1.697; P 1.891 -1.092 -1.474; P -1.495 2.156 -0.237; O 3.314 2.415 4.915; O 2.225 4.199 3.773; O -4.164 -4.702 -1.237; O -2.433 -4.759 -2.872; O 3.035 0.020 -1.668; O 2.460 -2.469 -2.070; O -2.271 2.037 -1.641; O -2.106 3.422 0.537; C 3.165 0.614 6.508; C 5.349 1.197 5.332; C 2.299 5.997 2.164; C 0.185 5.452 3.480; C -4.896 -5.272 0.987; C -6.425 -4.092 -0.676; C -0.201 -5.494 -3.413; C -1.627 -4.188 -5.074; C 4.032 2.071 -2.354; C 3.644 0.211 -4.040; C 4.661 -3.355 -2.502; C 3.039 -4.509 -0.920; C -2.564 1.878 -3.999; C -2.035 4.118 -2.924; C -4.182 4.644 0.427; C -3.418 3.490 2.560; C 3.841 1.072 5.230; C 1.415 4.923 2.767; C -5.020 -4.246 -0.123; C -1.215 -4.388 -3.628; C 3.128 0.945 -2.815; C 3.589 -3.194 -1.441; C -1.804 2.617 -2.915; C -3.497 3.440 1.046; H 3.535 -0.384 6.790; H 3.383 1.314 7.328; H 2.076 0.557 6.370; H 5.790 0.220 5.579; H 5.620 1.914 6.123; H 5.773 1.543 4.379; H 3.176 5.545 1.679; H 2.643 6.696 2.942; H 1.733 6.562 1.408; H -0.452 5.994 2.764; H 0.473 6.141 4.289; H -0.397 4.622 3.906; H -5.528 -4.980 1.839; H -5.222 -6.262 0.631; H -3.855 -5.344 1.332; H -7.107 -3.764 0.123; H -6.786 -5.052 -1.074; H -6.443 -3.344 -1.481; H 0.036 -5.593 -2.344; H 0.727 -5.253 -3.955; H -0.590 -6.454 -3.785; H -2.373 -3.385 -5.154; H -2.055 -5.115 -5.485; H -0.747 -3.910 -5.674; H 4.117 2.827 -3.150; H 5.039 1.690 -2.124; H 3.627 2.557 -1.454; H 3.691 0.907 -4.893; H 2.983 -0.623 -4.317; H 4.657 -0.181 -3.859; H 4.264 -3.906 -3.368; H 5.028 -2.377 -2.843; H 5.511 -3.921 -2.089; H 2.234 -4.334 -0.193; H 3.840 -5.082 -0.427; H 2.637 -5.110 -1.750; H -2.237 2.231 -4.988; H -3.646 2.056 -3.903; H -2.381 0.795 -3.937; H -3.109 4.345 -2.840; H -1.667 4.541 -3.872; H -1.501 4.611 -2.099; H -3.647 5.569 0.694; H -4.217 4.560 -0.667; H -5.214 4.720 0.804; H -2.871 2.620 2.950; H -4.432 3.489 2.989; H -2.899 4.405 2.885; H 3.573 0.399 4.396; H 1.110 4.205 1.985; H -4.639 -3.268 0.219; H -0.826 -3.441 -3.214; H 2.105 1.320 -2.993; H 3.961 -2.578 -0.605; H -0.725 2.392 -2.980; H -3.987 2.507 0.719"}, "ZnC12H28O4P2Se4 (the monomer)": {"search": "The learned potential OrbMol-v2 relaxed 96 shaken starts, with its groups turned and its ligands swung about the metal. DFT relaxed the shape that it has in the crystal's start, and the potential's lowest. The second ended lower, by 15.0 kJ/mol.", "net_unpaired_electrons": 0, "ligand_atoms_at_bonding_distance": "Zn has 4 Se", "dipole_D": 0.05, "structure_Å": "Se 2.013 0.347 -1.471; Se -0.662 -2.004 -1.281; Se 0.437 -0.281 2.500; Se -1.537 1.824 0.403; Zn 0.089 -0.039 0.055; P 1.000 -1.292 -2.515; P -1.059 1.321 2.478; O 0.544 -0.892 -3.993; O 1.997 -2.459 -2.952; O -0.616 2.591 3.340; O -2.353 0.967 3.344; C 0.251 1.279 -4.995; C -1.653 -0.410 -4.857; C 4.214 -2.998 -2.184; C 2.292 -4.662 -2.020; C 1.566 3.243 4.125; C 0.163 4.757 2.631; C -4.570 0.339 2.641; C -3.151 -1.166 4.131; C -0.436 0.197 -4.185; C 2.737 -3.216 -1.921; C 0.599 3.342 2.961; C -3.188 -0.193 2.968; H -0.445 2.114 -5.170; H 0.572 0.880 -5.969; H 1.131 1.663 -4.459; H -1.374 -0.850 -5.827; H -2.411 0.370 -5.031; H -2.094 -1.192 -4.225; H 4.468 -1.932 -2.111; H 4.812 -3.552 -1.443; H 4.480 -3.359 -3.189; H 1.212 -4.749 -1.834; H 2.825 -5.270 -1.273; H 2.514 -5.063 -3.021; H 1.829 2.194 4.321; H 2.488 3.797 3.893; H 1.117 3.673 5.033; H 1.040 5.362 2.353; H -0.321 5.221 3.503; H -0.543 4.758 1.789; H -4.523 1.046 1.801; H -4.999 0.852 3.516; H -5.234 -0.493 2.362; H -2.122 -1.500 4.323; H -3.769 -2.048 3.900; H -3.547 -0.689 5.040; H -0.710 0.587 -3.188; H 2.462 -2.801 -0.935; H 1.031 2.860 2.067; H -2.739 -0.657 2.071"}}}, "run_times": ["r²SCAN single point on a molecule, to choose its spin, in VASP (102 atoms): 225 s on 32 vCPUs (Intel Xeon).", "rev-vdW-DF2 relaxation of a crystal and its cell in VASP (204 atoms): 9,130 s on 32 vCPUs (Intel Xeon).", "single points on a crystal, up to r²SCAN+rVV10, in VASP (204 atoms): 2,274 s on 32 vCPUs (AMD EPYC).", "single points on a crystal, up to PBE0, in VASP (204 atoms): 19,304 s on 32 vCPUs (Intel Xeon).", "rev-vdW-DF2 single point on a molecule in its crystal's shape, in VASP (102 atoms): 319 s on 32 vCPUs (AMD EPYC).", "a search of a molecule's shapes, with the learned potential OrbMol-v2, 4 runs (51 to 102 atoms): 190 to 417 s each on 8 vCPUs (AMD EPYC).", "rev-vdW-DF2 relaxation of a molecule in VASP, 2 runs (102 atoms): 2,555 to 4,439 s each on 32 vCPUs (AMD EPYC, Intel Xeon).", "single points on a molecule, up to r²SCAN+rVV10, in VASP (102 atoms): 1,078 s on 32 vCPUs (AMD EPYC).", "single points on a molecule, up to PBE0, in VASP (102 atoms): 2,259 s on 32 vCPUs (Intel Xeon).", "r²SCAN single point on a molecule, to choose its spin, in VASP (51 atoms): 75 s on 16 vCPUs (Intel Xeon).", "rev-vdW-DF2 relaxation of a molecule in VASP, 2 runs (51 atoms): 2,679 to 3,004 s each on 16 vCPUs (AMD EPYC, Intel Xeon).", "single points on a molecule, up to r²SCAN+rVV10, in VASP (51 atoms): 846 s on 16 vCPUs (AMD EPYC).", "single points on a molecule, up to PBE0, in VASP (51 atoms): 802 s on 16 vCPUs (Intel Xeon)."]}